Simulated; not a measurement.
{"formula": "Ba2AgNi3F12", "space_group": "C2/m", "property": "lattice thermal conductivity", "of": {"temperature_K": 300}, "method": {"name": "harmonic phonons by finite displacements in r²SCAN+U", "program": "Our DFT code for the forces and phonopy 4.13 for the interpolation, with our own scripts for the force constants and sums", "known_error": "In our tests of r²SCAN, 11 of 136 crystals with a measured structure had an imaginary mode, and in 7 crystals whose lowest mode was at 20i to 73i cm⁻¹, VASP's lay within 9 cm⁻¹ of it."}, "notes": ["Wavevectors q are in the reciprocal axes of the conventional cell.", "The remaining notes are on the crystal's structure and ground state.", "r²SCAN+U can choose the wrong magnetic order, or give one to a crystal that really has none."], "caution": "Some of these results are doubtful; see the notes after them.", "values": {"conductivity_W_per_m_K": null}, "structure": {"cell": {"a": 11.837, "b": 7.143, "c": 7.249, "beta": 123.72}, "sites": [["Ag", "2a", 0, 0, 0], ["Ba", "4i", 0.3947, 0, 0.6452], ["Ni", "2c", 0, 0, 0.5], ["Ni", "4e", 0.25, 0.25, 0], ["F", "4i", 0.1577, 0, 0.4895], ["F", "4i", 0.325, 0, 0.0119], ["F", "8j", 0.0694, 0.2172, 0.7187], ["F", "8j", 0.16, 0.1962, 0.1663]], "relaxed_in": "r²SCAN+U (U = 2.4 eV on Ni)", "starting_structure": "a calculated one from the Alexandria database"}, "ground_state": {"method": "r²SCAN+U", "program": "our DFT code", "energy_above_hull_meV_per_atom": 79, "magnetic_order": "ferrimagnetic"}, "notes_on_the_results": {"notes": ["No conductivity was calculated, since the Boltzmann equation needs every phonon to be real.", "There are imaginary modes at 6 of the 6 wavevectors that were calculated. The lowest calculated mode is 69i cm⁻¹ at q = (0, 0, 1/2). It has 90% of its kinetic energy on F. F moves furthest. So the crystal would distort at 0 K, unless zero-point motion prevents it. Heat can make such a structure stable, which harmonic phonons can't show.", "The remaining notes are on the crystal's structure and ground state.", "The crystal's relaxation moved far from the starting structure.", "The crystal's relaxation began in space group R-3m with 18 atoms in the primitive cell, and didn't keep that symmetry.", "The crystal has moments on Ag, which has no U, and in our tests on such compounds the gap in r²SCAN+U was typically a third of HSE06's."]}, "run_times": {"this_property": ["Our DFT code, r²SCAN+U single point, 146 runs (spin-polarised): from 31 s (18 atoms, 6×6×6 k-mesh) to 9.2 min (36 atoms, 108 k-points) on 16 vCPUs, summing to 7.0 h.", "Our DFT code, PBEsol+U single point, 4 runs (18 atoms, spin-polarised): from 11 s (24 k-points, light settings) to 26 s (48 k-points) on 4 vCPUs (Intel Xeon), summing to 74 s.", "Our DFT code, PBEsol+U single point (18 atoms, 144 k-points, spin-polarised): 11 s on 16 vCPUs (AMD EPYC).", "Our DFT code, PBEsol+U search for the lowest filling of the orbitals, 2 runs (18 atoms, 12 k-points, spin-polarised, light settings): 14 to 32 s each on 4 vCPUs (Intel Xeon).", "Our DFT code, PBEsol+U relaxation (18 atoms, 48 k-points, spin-polarised, 7 steps): 14 s on 16 vCPUs (AMD EPYC).", "Our DFT code, PBEsol+U single point with band energies, 2 runs (18 atoms, 144 k-points, spin-polarised): 9 s (bands at 15 k-points) and 15 s (bands at 68 k-points) on 16 vCPUs (AMD EPYC).", "Our DFT code, PBEsol+U DFPT permittivity and Born charges with their ground state (18 atoms, 105 k-points, further k-points of its own for the field's response, spin-polarised): 72 s on 16 vCPUs (AMD EPYC).", "phonopy, phonon spectrum and thermal properties from given force constants (18 atoms): 7 s on 4 vCPUs (AMD EPYC).", "phonopy, phonon density of states from given force constants (18 atoms): 3 s on 4 vCPUs (AMD EPYC).", "Together these used 113 vCPU-hours."]}}